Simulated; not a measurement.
{"formula": "BaSrMo2O6", "space_group": "I4/mmm", "property": "electric field gradients and quadrupole couplings", "method": {"name": "r²SCAN+U (U = 2.7 eV on Mo)", "program": "dft", "known_error": "In our tests on 74 crystals, none a known magnet or with a U, 83 quadrupole couplings lay typically 10% from the measured ones, but small ones can be far off, and in four salts with nearly degenerate d orbitals Fe's Mössbauer splittings were mostly 1.6 to 3 times too large."}, "notes": ["The gradients are for atoms at rest. Vzz is the tensor's principal value of largest size. A coupling is the size of eQVzz/h, for the isotope's tabulated quadrupole moment Q (Stone, IAEA, INDC(NDS)-0833, 2021). A site's number counts its element's sites in the structure's order.", "The gradients are those of the magnetic state, whose order, uneven filling of the orbitals or slight distortion can give a site a gradient or an asymmetry that the structure's symmetry forbids. Where it makes a site's atoms differ, the largest is given. An NQR line leaves out the hyperfine field of that order, which would split it.", "The remaining notes are on the crystal's structure and ground state.", "r²SCAN+U can choose the wrong magnetic order, or give one to a crystal that really has none.", "With a U, an order of the d orbitals can distort a crystal far more than it really does."], "caution": "Some of these results are doubtful; see the notes after them.", "values": {"sites": {"Ba": {"Vzz_1e21_V_per_m2": -3.63, "asymmetry": 0.0, "isotope": "137Ba", "quadrupole_coupling_size_MHz": 20.7, "highest_NQR_line_MHz": 10.3}, "Sr": {"Vzz_1e21_V_per_m2": -1.78, "asymmetry": 0.0, "isotope": "87Sr", "quadrupole_coupling_size_MHz": 13.1, "highest_NQR_line_MHz": 2.18}, "Mo": {"Vzz_1e21_V_per_m2": 2.47, "asymmetry": 0.0, "isotope": "95Mo", "quadrupole_coupling_size_MHz": 1.31, "highest_NQR_line_MHz": 0.394}, "O1": {"Vzz_1e21_V_per_m2": 1.14, "asymmetry": 0.36, "Vzz_axis": "along c (towards a neighbouring Mo)", "isotope": "17O", "quadrupole_coupling_size_MHz": 0.707, "highest_NQR_line_MHz": 0.207}, "O2": {"Vzz_1e21_V_per_m2": 5.1, "asymmetry": 0.69, "Vzz_axis": "at right angles to c (towards a neighbouring Mo)", "isotope": "17O", "quadrupole_coupling_size_MHz": 3.16, "highest_NQR_line_MHz": 0.879}}}, "structure": {"cell": {"a": 5.798, "c": 7.875}, "sites": [["Ba", "2a", 0, 0, 0], ["Sr", "2b", 0, 0, 0.5], ["Mo", "4d", 0, 0.5, 0.25], ["O", "4c", 0, 0.5, 0], ["O", "8f", 0.25, 0.25, 0.25]], "relaxed_in": "r²SCAN+U (U = 2.7 eV on Mo)", "starting_structure": "a calculated one from the Materials Project"}, "ground_state": {"method": "r²SCAN+U", "program": "dft", "energy_above_hull_meV_per_atom": 31, "magnetic_order": "antiferromagnetic", "kind_of_order_is_decided_in_this_method": false}, "notes_on_the_results": {"notes": ["By Löwdin's projections, O1's p orbital along the axis of Vzz holds 1.61 electrons, and the two across it 1.65 each on average; O2's p orbital along the axis of Vzz holds 1.58 electrons, and the two across it 1.71 each on average. These counts move charge from anions to cations, so they compare only between sites with like neighbours, and to about 0.03 electron. In our tests an imbalance of under 0.2 electron followed the gradient poorly.", "At Ba, Sr and Mo, a coarser mesh of k-points may change the gradient by up to a quarter, or by 0.04 × 10²¹ V/m² where it is small.", "The remaining notes are on the crystal's structure and ground state.", "The crystal's relaxation began in space group Fm-3m with 10 atoms in the primitive cell, and didn't keep that symmetry.", "The magnetic order is undecided, since a last start reached a state below the one that is given, and no other orders were tried there.", "Relaxed from bonds that are long and short in turn from ion to ion, which the starting structure's symmetry forbids, the crystal reaches a state with opposed spins that lies 99 meV per Mo below the state that is given, with a gap of about 0.9 eV. That shifts atoms by up to 0.04 Å, and the gain includes any tilts or other moves that come with it. So it would distort, and the values are the undistorted crystal's.", "The electrons with a U may settle in several states, and this is the lowest that a search found in this cell.", "The crystal comes out as a metal with its U, which suits insulators: a U favours moments, and an order of charges or orbitals that would open a gap can be missed."]}, "run_times": {"this_property": ["r²SCAN+U single point with electric field gradients, 2 runs (20 atoms, spin-polarised): 31 s (360 k-points) and 57 s (720 k-points) on 16 vCPUs (AMD EPYC).", "r²SCAN+U single point (20 atoms, 360 k-points, spin-polarised): 33 s on 16 vCPUs (AMD EPYC).", "Together these used 32 vCPU-minutes."]}}